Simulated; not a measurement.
{"formula": "Mo2O3", "space_group": "R-3c", "property": "core-level binding energy in X-ray photoemission", "of": {"line": "O 1s"}, "method": {"name": "HSE06 without the valence electrons' spin–orbit coupling, with a core electron taken out of one atom in a supercell of 80 atoms, and the valence electrons relaxed (ΔSCF)", "program": "dft", "known_error": "In our tests without moments, this calculation in HSE06 missed 25 measured lines of B to Ti by 0.45 eV on average, mostly on the low side."}, "notes": ["The spins were started in the crystal's antiferromagnetic order, but without its U.", "Counted from the valence band's top, an energy tells as much of that top as of the atom's charge, and a spectrum that is counted from the Fermi level would lie higher.", "The energies are the calculation's own, with no measured line to set their scale. In the supercell, the DFT code's search for a lower state of the electrons was off. Satellites, vibrations and surfaces are left out.", "The remaining notes are on the crystal's structure and ground state.", "The gap in r²SCAN+U may be too narrow, but a U on Mo or W can also open a gap in a crystal that is really a metal.", "r²SCAN+U can choose the wrong magnetic order, or give one to a crystal that really has none."], "caution": "The crystal's structure or ground state is in some doubt; see the notes after the results.", "values": {"binding_energy_from_the_valence_band_top_eV": 529.33, "counted_from": "the valence band's top"}, "structure": {"cell": {"a": 5.293, "c": 14.885}, "sites": [["Mo", "12c", 0, 0, 0.1546], ["O", "18e", 0.3099, 0, 0.25]], "relaxed_in": "r²SCAN+U (U = 2.7 eV on Mo)", "starting_structure": "a calculated one from the Open Quantum Materials Database"}, "ground_state": {"method": "r²SCAN+U", "program": "dft", "energy_above_hull_meV_per_atom": 0, "magnetic_order": "antiferromagnetic"}, "notes_on_the_results": {"notes": ["The same calculation in plain r²SCAN gives 530.62 eV. Part of that difference is the core's own, and alike in all of the element's crystals.", "The hole leaves the supercell charged. The DFT code adds 0.35 eV for its periodic images, with the electrons' permittivity of 6.0 to 6.3 that it gives in PBEsol+U.", "The remaining notes are on the crystal's structure and ground state.", "The crystal's relaxation moved far from the starting structure.", "The lowest calculated mixture of competing phases rests on the fitted energy of Mo, with which that metal's compounds are usually off by 0.1 eV for each of its atoms, and seldom by over 0.3. Alloys and other metal-rich compounds of Mo are left out in r²SCAN+U, and one of them might lower the mixture.", "A U works against bonds between atoms of Mo or W, and favours moments in their place. In this crystal, atoms of Mo or W have moments, and their polyhedra share edges or faces. Not all such neighbours really bond. But if these do, their moments, their couplings and the gap may be false, and a form with shorter bonds may be more stable. An oxide may also seem much more stable than it is: of 36 with such moments, the U lowered the energy above the hull in 28, and by over 100 meV per atom in 11."]}, "run_times": {"this_property": ["HSE06 single point (10 atoms, 72 k-points, spin-polarised): 28 s on 16 vCPUs (AMD EPYC).", "PBEsol+U DFPT permittivity and Born charges with their ground state (10 atoms, 108 k-points, further k-points of its own for the field's response, spin-polarised): 17 s on 16 vCPUs (AMD EPYC).", "pydefect, image-charge correction: 3 s on 4 vCPUs (AMD EPYC).", "HSE06 ΔSCF core-level binding energy from a ground state and a core-hole run (80 atoms, 9 k-points, spin-polarised): 89 min on 32 vCPUs (AMD EPYC).", "r²SCAN+U single point (10 atoms, 72 k-points, spin-polarised): 10 s on 4 vCPUs (AMD EPYC).", "r²SCAN single point (10 atoms, 72 k-points, spin-polarised): 9 s on 4 vCPUs (AMD EPYC).", "r²SCAN ΔSCF core-level binding energy from a ground state and a core-hole run (80 atoms, 9 k-points, spin-polarised): 3.8 min on 16 vCPUs (AMD EPYC).", "Together these used 49 vCPU-hours."]}}